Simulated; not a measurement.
{"formula": "Mg2ZrNb3N6", "space_group": "C2/m", "property": "relaxed structure and formation energy", "method": {"name": "r²SCAN", "program": "dft", "known_error": "On compounds other than oxides and halides in our tests, it missed measured formation enthalpies by 0.06 eV per atom and volumes by 1.6% on average. Its competing phases and elements may have used any of our builds. Put on one zero, their energies agreed within 0.13 meV per atom in nine of ten, but about one magnetic run in fifty ended in another state."}, "notes": ["A learned potential took the relaxation's first steps, and DFT finished it. No distortion of lower symmetry was looked for, except any that an order of spins or orbitals brings, so the crystal may be unstable against one.", "The hull is built from a list of measured and predicted phases of these elements, in the same method. Most of those were relaxed by a learned potential and then loosely by DFT, which in a few left the potential's cell as it was.", "In our tests the cohesive energies of 22 transition metals missed by 0.4 eV per atom on average, and a compound carries its elements' errors in proportion.", "The states at the Fermi level are averaged over about 0.1 eV.", "A label such as Nb1 counts that element's sites, in the structure's order.", "The formation energy is relative to hcp Mg, ω-Zr (lower in r²SCAN than its usual form), bcc Nb and N₂ molecules.", "Our list of phases has no other structure of this formula, so none was compared."], "structure": {"cell": {"a": 5.349, "b": 9.266, "c": 5.481, "beta": 108.62}, "sites": [["Mg", "4g", 0, 0.335, 0], ["Zr", "2a", 0, 0, 0], ["Nb", "2d", 0, 0.5, 0.5], ["Nb", "4h", 0, 0.1817, 0.5], ["N", "4i", 0.2512, 0, 0.7379], ["N", "8j", 0.2499, 0.3303, 0.7553]], "relaxed_in": "r²SCAN", "before_relaxation": {"source": "a calculated one from the Alexandria database", "space_group": "C2/m", "cell": {"a": 5.382, "b": 9.35, "c": 5.53, "beta": 108.74}, "sites": [["Mg", "4g", 0, 0.3348, 0], ["Zr", "2a", 0, 0, 0], ["Nb", "2d", 0, 0.5, 0.5], ["Nb", "4h", 0, 0.1798, 0.5], ["N", "4i", 0.2524, 0, 0.74], ["N", "8j", 0.2489, 0.3299, 0.7553]]}}, "values": {"formation_energy_eV_per_atom": -1.385, "energy_above_hull_meV_per_atom": 94, "cohesive_energy_eV_per_atom": 6.15, "band_gap_eV": 0.0, "states_at_fermi_level_per_eV_per_atom": 0.29, "unenhanced_sommerfeld_coefficient_mJ_per_K2_per_mol_of_atoms": 0.69, "density_g_per_cm3": 6.48, "volume_Å3_per_atom": 10.73, "magnetic_order": "none", "dimensions_of_bonding": 3, "is_polar": false, "nearest_neighbours_Å": {"Nb–N": 2.11, "Mg–N": 2.18, "Zr–N": 2.22}, "neighbours": {"Mg": "6 N (2 at 2.18, 2 at 2.19 and 2 at 2.23 Å) [MgN₆ octahedron]", "Zr": "6 N (4 at 2.22 and 2 at 2.26 Å), 6 Mg (4 at 3.08 and 2 at 3.10 Å) and 6 Nb (2 at 3.16 and 4 at 3.22 Å) [ZrN₆ octahedron]", "Nb1": "6 N (2 at 2.14 and 4 at 2.24 Å), 6 Nb (2 at 2.95 and 4 at 3.16 Å), 4 Mg at 3.14 Å and 2 Zr at 3.16 Å [NbN₆ octahedron]", "Nb2": "6 N (2 at 2.11, 2 at 2.23 and 2 at 2.29 Å), 6 Nb at 2.95 to 3.37 Å, 4 Mg (2 at 3.09 and 2 at 3.16 Å) and 2 Zr at 3.22 Å [NbN₆ octahedron, angles 85 to 98°]", "N1": "3 Nb (1 at 2.14 and 2 at 2.29 Å), 2 Mg at 2.23 Å and 1 Zr at 2.26 Å", "N2": "3 Nb (1 at 2.11, 1 at 2.23 and 1 at 2.24 Å), 2 Mg at 2.18 and 2.19 Å and 1 Zr at 2.22 Å"}, "shortest_distances_of_other_pairs_Å": {"Mg–Mg": 3.06}, "lowest_mixture_of_other_formulas": [{"formula": "MgNb2N3", "space_group": "P6_3/mcm", "share_of_atoms": 0.5, "formation_energy_eV_per_atom": -1.381, "structure_is_from": "our own calculations"}, {"formula": "MgZrNb2N4", "space_group": "Pmma", "share_of_atoms": 0.333, "formation_energy_eV_per_atom": -1.559, "structure_is_from": "our own calculations"}, {"formula": "MgZrN2", "space_group": "I4_1/amd", "share_of_atoms": 0.167, "formation_energy_eV_per_atom": -1.609, "structure_is_from": "the Materials Project"}], "energy_above_that_mixture_meV_per_atom": 94}, "notes_on_the_results": {"notes": ["Through its 6 N, Mg shares edges with 3 Mg, 3 Zr and 6 Nb, and corners with 6 Nb. Through its 6 N, Zr shares edges with 6 Mg and 6 Nb, and corners with 6 Nb. Through its 6 N, each Nb shares edges with 4 Mg, 2 Zr and 6 Nb, and corners with 4 Mg and 2 Zr.", "No lower state came from starting with parallel spins."]}, "run_times": {"relaxation_and_ground_state": ["The learned potential PET-MAD, first guess at the structure, which DFT may not use (12 atoms): 13 s on 4 vCPUs (AMD EPYC).", "r²SCAN single point, 2 runs (12 atoms): 10 s (294 k-points, light settings) and 20 s (80 k-points, spin-polarised) on 4 vCPUs (AMD EPYC).", "r²SCAN single point, 3 runs (12 atoms): from 6 s (294 k-points, spin-polarised, light settings) to 10 s (9×9×9 k-mesh) on 16 vCPUs (AMD EPYC), summing to 24 s.", "r²SCAN relaxation (12 atoms, 288 k-points, 6 steps): 12 s on 16 vCPUs (AMD EPYC).", "r²SCAN single point with band energies (12 atoms, 360 k-points, bands at 476 k-points): 13 s on 16 vCPUs (AMD EPYC).", "Together these used 16 vCPU-minutes."]}}